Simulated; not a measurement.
{"formula": "CoBPO4(OH)2", "space_group": "P3_121", "property": "piezoelectric response", "method": {"name": "r²SCAN+U (U = 2.3 eV on Co), from the Berry phases and stresses of strained cells, the Born charges and the vibrations at Γ, at 0 K, with those charges from Berry phases, and with the electronic permittivity in HSE06, in its magnetic order", "program": "dft", "known_error": "In our tests of r²SCAN on three crystals like wurtzite, d₃₃ was 2 to 20% from the measured one, and a soft crystal's coefficients, or those whose electrons' and atoms' parts largely cancel, can be much further off; none of those tests was on a magnet."}, "notes": ["Perturbation theory here doesn't take r²SCAN with spin, so the electronic permittivity, on which k² and g rest in part, is HSE06's. In our tests HSE06's electronic permittivity was 5% below the measured one in MnO, and 7 to 25% below PBEsol+U's in four oxides. The H nuclei's zero-point motion is left out, and can change the response greatly where a hydrogen bond is short or a group of atoms turns easily.", "The coefficients are the independent ones of one domain, in Voigt's notation, with x along a and y in the plane of a and b. e is for a held strain, and d for a free crystal. Both change sign in the inverted crystal.", "The remaining notes are on the crystal's structure and ground state.", "In our tests on oxides, the gap in r²SCAN with a U missed measured ones by 0.5 eV on average, and was about as often too wide as too narrow.", "r²SCAN+U can choose the wrong magnetic order, or give one to a crystal that really has none."], "caution": "Some of these results are doubtful; see the notes after them.", "structure": {"cell": {"a": 7.467, "c": 12.713}, "sites": [["Co", "3a", 0.1346, 0, "1/3"], ["Co", "3b", 0.2387, 0, "5/6"], ["H", "6c", 0.1073, 0.6437, 0.333], ["H", "6c", 0.27, 0.5669, 0.0776], ["B", "6c", 0.2586, 0.5675, 0.5421], ["P", "6c", 0.0691, 0.3202, 0.9046], ["O", "6c", 0.0247, 0.2158, 0.3302], ["O", "6c", 0.0765, 0.4732, 0.4716], ["O", "6c", 0.0901, 0.8823, 0.4865], ["O", "6c", 0.1682, 0.7554, 0.2826], ["O", "6c", 0.2142, 0.5514, 0.1483], ["O", "6c", 0.2468, 0.7295, 0.607]], "relaxed_in": "r²SCAN+U (U = 2.3 eV on Co)", "starting_structure": "a measured one from the Crystallography Open Database"}, "values": {"largest_longitudinal_e_C_per_m2": null, "largest_longitudinal_d_pC_per_N": null, "largest_shear_d_pC_per_N": null, "size_of_hydrostatic_d_pC_per_N": null, "largest_longitudinal_g_mV_m_per_N": null, "largest_thickness_coupling_k2_percent": null, "largest_shear_thickness_coupling_k2_percent": null, "largest_clamped_film_e31f_C_per_m2": null, "largest_harvesting_figure_GPa": null, "e_C_per_m2": null, "d_pC_per_N": null}, "ground_state": {"method": "r²SCAN+U", "program": "dft", "energy_above_hull_meV_per_atom": 0, "magnetic_order": "ferromagnetic", "kind_of_order_is_decided_in_this_method": false}, "notes_on_the_results": {"notes": ["The numbers that follow are only as calculated, and are too unsure to count as results. A small error in the forces would change the coefficients e by more than a quarter, through several vibrations together.", "Piezoelectric stress coefficients, with x along a and y in the plane of a and b: e₁₁ = 0.01 and e₁₄ = 0.09 C/m². Strain coefficients, for a free crystal, as calculated but too unsure to count: d₁₁ = 0.1 and d₁₄ = 2.1 pC/N.", "Elastic constants, with the atoms free and no field: C₁₁ = 160, C₁₂ = 63.6, C₁₃ = 68.0, C₃₃ = 204, C₄₄ = 41.2 and C₁₄ = −0.8 GPa.", "The longitudinal e is largest in size along a, at +0.01 C/m². Of that, +0.10 comes from the electrons with the atoms held, and −0.09 from the atoms' shifts, to which the vibration at 987 cm⁻¹ (61% O and 28% P, by kinetic energy) gives −0.07.", "A plate's most nearly longitudinal thickness vibration has a coupling k² of under 0.1%, however the plate is cut. A shear thickness vibration's k² is up to 0.1%, with the normal along (x, y, z) = (0.00, 0.74, 0.67). Its motion is along (x, y, z) = (1.00, 0.00, 0.00), with an e of 0.05 C/m² in size and a stiffness at zero field of 44.3 GPa. The static permittivity along that normal is 6.4.", "In a film that its substrate holds in the plane, the transverse coefficient e₃₁,f, which is the charge on its faces for a stretch in the plane, is up to 0.10 C/m² in size, with the film's normal along a. With that normal, e₃₁,f is −0.10 C/m² for a stretch along (x, y, z) = (0.00, 0.73, −0.69), against +0.08 for one across that. Of the −0.10, −0.08 comes from the electrons with the atoms held, and −0.02 from the atoms' shifts. The harvesting figure e₃₁,f²/ε is up to 0.18 GPa, with the normal along a, where the film's relative permittivity is 6.2.", "The strain coefficients d are too unsure to count one by one, since together they would change by more than a quarter with C₁₁, C₂₂, … C₆₆ each 1 GPa stiffer and the vibrations stiffer by their likely error. Most of that change comes from the vibrations, the lowest of which is at 72 cm⁻¹. The largest longitudinal d is less sensitive, and is 0.1 pC/N in size, with the field along a. A plate's largest voltage coefficient g is less sensitive, and is 2.4 mV m/N in size, with the field along a. The largest shear coefficient is less sensitive, and is 2.2 pC/N in size, with the field along a. The crystal isn't polar, so an equal pressure on all sides gives no polarisation.", "No total e here reaches 0.1 C/m², and two programs' values can differ by 0.02 C/m², so e and the figures that follow from it are rough.", "For comparison, the crystal was relaxed again and calculated wholly in PBEsol, with a U of 3.32 eV on Co. Its volume there is 0.8% smaller. Its gap on the k-mesh is then 3.28 eV. That gives a largest longitudinal e of 0.04 C/m² and d of 0.4 pC/N. That relaxation, and any run in PBEsol with phonons or Berry phases, count in this record's times, but not in its values.", "The remaining notes are on the crystal's structure and ground state.", "The magnetic order is undecided, since the lowest states are too close to rank with confidence."]}, "run_times": {"this_property": ["r²SCAN+U finite-difference Γ-point phonons with their ground state (66 atoms, 18 k-points, spin-polarised): 28 min on 16 vCPUs (AMD EPYC).", "r²SCAN+U single point with Berry-phase polarisation, 72 runs (66 atoms, spin-polarised): from 19 s to 2.3 min (both of those: 18 k-points) on 16 vCPUs, summing to 63 min.", "HSE06 single point (66 atoms, 9 k-points, spin-polarised): 5.4 min on 16 vCPUs (AMD EPYC).", "HSE06 DFPT permittivity and Born charges with their ground state (66 atoms, 9 k-points, further k-points of its own for the field's response, spin-polarised): 15 min on 32 vCPUs (Intel Xeon).", "PBEsol+U single point, 2 runs (66 atoms, 18 k-points, spin-polarised): 67 s to 1.7 min each on 4 vCPUs (Intel Xeon).", "PBEsol+U single point (66 atoms, 75 k-points, spin-polarised): 62 s on 16 vCPUs (Intel Xeon).", "PBEsol+U search for the lowest filling of the orbitals (66 atoms, 9 k-points, spin-polarised, light settings): 9.2 min on 16 vCPUs (Intel Xeon).", "PBEsol+U relaxation (66 atoms, 18 k-points, spin-polarised, 7 steps): 62 s on 16 vCPUs (Intel Xeon).", "PBEsol+U single point with band energies, 3 runs (66 atoms, 75 k-points, spin-polarised): from 31 s (bands at 18 k-points) to 1.7 min (bands at 26 k-points) on 16 vCPUs, summing to 3.0 min.", "PBEsol+U DFPT Γ-point phonons, permittivity and Born charges with their ground state (66 atoms, 18 k-points, spin-polarised): 4.2 h on 16 vCPUs (Intel Xeon).", "PBEsol+U single point with Berry-phase polarisation, 5 runs (66 atoms, 32 k-points, spin-polarised): 11 to 49 s each on 16 vCPUs, summing to 2.9 min.", "Together these used 106 vCPU-hours."]}}